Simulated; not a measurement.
{"formula": "C16H12N2NiO5", "space_group": "P-1", "property": "electric field gradients and quadrupole couplings", "method": {"name": "r²SCAN+rVV10", "program": "our DFT code", "known_error": "In our tests on 74 crystals, none a known magnet or with a U, 83 quadrupole couplings lay typically 10% from the measured ones, but small ones can be far off, and in four salts with nearly degenerate d orbitals Fe's Mössbauer splittings were mostly 1.6 to 3 times too large."}, "notes": ["The gradients are for atoms at rest. Vzz is the tensor's principal value of largest size. A coupling is the size of eQVzz/h, for the isotope's tabulated quadrupole moment Q (Stone, IAEA, INDC(NDS)-0833, 2021). A site's number counts its element's sites in the structure's order.", "The gradient at Ni is less sure than the known error says. In our repeats of gradients over 0.3 × 10²¹ V/m² that passed our other checks, our DFT code's and VASP's sizes differed by over a quarter at 17 of 48 sites of Ni and 12 of 44 of Ir, against 4% of all others.", "The gradients are those of the magnetic state, whose order, uneven filling of the orbitals or slight distortion can give a site a gradient or an asymmetry that the structure's symmetry forbids. Where it makes a site's atoms differ, the largest is given. An NQR line leaves out the hyperfine field of that order, which would split it.", "Our tests had no ²H, and no ¹⁴N in a molecule. Where water or a CH₃, NH₃ or NH₄ group turns, a measured coupling is an average, and can be far smaller.", "The remaining notes are on the crystal's structure and ground state.", "Without a U, the gap in r²SCAN+rVV10 of a compound with moments on an open d shell can be several times too narrow.", "r²SCAN+rVV10 can choose the wrong magnetic order, or give one to a crystal that really has none."], "caution": "Some of these results are doubtful; see the notes after them.", "structure": {"cell": {"a": 7.72, "b": 9.632, "c": 11.163, "alpha": 69.11, "beta": 70.83, "gamma": 91.36}, "sites": [["N", "2i", 0.0239, 0.184, 0.0713], ["N", "2i", 0.1465, 0.9531, 0.6577], ["H", "2i", 0.0155, 0.5672, 0.7372], ["H", "2i", 0.0404, 0.3363, 0.449], ["H", "2i", 0.0632, 0.3606, 0.8894], ["H", "2i", 0.1148, 0.4463, 0.1123], ["H", "2i", 0.1961, 0.6665, 0.3321], ["H", "2i", 0.281, 0.208, 0.3345], ["H", "2i", 0.3073, 0.2644, 0.7473], ["H", "2i", 0.3396, 0.9611, 0.4773], ["H", "2i", 0.3602, 0.7975, 0.0807], ["H", "2i", 0.4017, 0.0174, 0.8607], ["H", "2i", 0.3748, 0.3704, 0.5051], ["H", "2i", 0.3796, 0.3512, 0.0349], ["Ni", "2i", 0.1638, 0.7502, 0.7892], ["C", "2i", 0.0268, 0.8389, 0.3505], ["C", "2i", 0.0168, 0.0216, 0.7206], ["C", "2i", 0.0761, 0.0528, 0.1342], ["C", "2i", 0.0707, 0.2291, 0.5069], ["C", "2i", 0.1071, 0.2558, 0.9366], ["C", "2i", 0.1653, 0.7745, 0.2757], ["C", "2i", 0.2131, 0.9875, 0.0626], ["C", "2i", 0.2024, 0.1585, 0.4438], ["C", "2i", 0.2369, 0.0201, 0.5231], ["C", "2i", 0.255, 0.8462, 0.1375], ["C", "2i", 0.2461, 0.2005, 0.857], ["C", "2i", 0.2986, 0.0658, 0.9195], ["C", "2i", 0.3231, 0.5906, 0.6053], ["C", "2i", 0.37, 0.647, 0.9136], ["C", "2i", 0.4977, 0.5572, 0.5206], ["C", "2i", 0.4941, 0.4252, 0.0276], ["O", "2i", 0.0568, 0.3757, 0.2085], ["O", "2i", 0.1709, 0.51, 0.6386], ["O", "2i", 0.2179, 0.5683, 0.9378], ["O", "2i", 0.345, 0.7012, 0.6386], ["O", "2i", 0.4064, 0.7849, 0.8375]], "relaxed_in": "r²SCAN+rVV10", "starting_structure": "a measured one from the Crystallography Open Database"}, "values": {"sites": {"N1": {"Vzz_1e21_V_per_m2": -6.64, "asymmetry": 0.08, "Vzz_axis": "at 56° to its shortest bond (to C)", "isotope": "14N", "quadrupole_coupling_size_MHz": 3.28, "highest_NQR_line_MHz": 2.53}, "N2": {"Vzz_1e21_V_per_m2": -6.58, "asymmetry": 0.09, "Vzz_axis": "at 56° to its shortest bond (to C)", "isotope": "14N", "quadrupole_coupling_size_MHz": 3.25, "highest_NQR_line_MHz": 2.51}, "H1": {"Vzz_1e21_V_per_m2": 2.45, "asymmetry": 0.12, "isotope": "2H", "quadrupole_coupling_size_MHz": 0.169, "highest_NQR_line_MHz": 0.132}, "H2": {"Vzz_1e21_V_per_m2": 2.8, "asymmetry": 0.04, "isotope": "2H", "quadrupole_coupling_size_MHz": 0.193, "highest_NQR_line_MHz": 0.147}, "H3": {"Vzz_1e21_V_per_m2": 2.87, "asymmetry": 0.06, "isotope": "2H", "quadrupole_coupling_size_MHz": 0.198, "highest_NQR_line_MHz": 0.152}, "H4": {"Vzz_1e21_V_per_m2": 3.35, "asymmetry": 0.09, "isotope": "2H", "quadrupole_coupling_size_MHz": 0.231, "highest_NQR_line_MHz": 0.178}, "H5": {"Vzz_1e21_V_per_m2": 2.84, "asymmetry": 0.07, "isotope": "2H", "quadrupole_coupling_size_MHz": 0.196, "highest_NQR_line_MHz": 0.15}, "H6": {"Vzz_1e21_V_per_m2": 2.85, "asymmetry": 0.05, "isotope": "2H", "quadrupole_coupling_size_MHz": 0.197, "highest_NQR_line_MHz": 0.15}, "H7": {"Vzz_1e21_V_per_m2": 2.87, "asymmetry": 0.05, "isotope": "2H", "quadrupole_coupling_size_MHz": 0.198, "highest_NQR_line_MHz": 0.151}, "H8": {"Vzz_1e21_V_per_m2": 2.79, "asymmetry": 0.05, "isotope": "2H", "quadrupole_coupling_size_MHz": 0.193, "highest_NQR_line_MHz": 0.147}, "H9": {"Vzz_1e21_V_per_m2": 2.89, "asymmetry": 0.06, "isotope": "2H", "quadrupole_coupling_size_MHz": 0.199, "highest_NQR_line_MHz": 0.152}, "H10": {"Vzz_1e21_V_per_m2": 2.77, "asymmetry": 0.05, "isotope": "2H", "quadrupole_coupling_size_MHz": 0.191, "highest_NQR_line_MHz": 0.146}, "H11": {"Vzz_1e21_V_per_m2": 2.84, "asymmetry": 0.01, "isotope": "2H", "quadrupole_coupling_size_MHz": 0.196, "highest_NQR_line_MHz": 0.148}, "H12": {"Vzz_1e21_V_per_m2": 2.84, "asymmetry": 0.04, "isotope": "2H", "quadrupole_coupling_size_MHz": 0.196, "highest_NQR_line_MHz": 0.149}, "Ni": {"Vzz_1e21_V_per_m2": 4.91, "asymmetry": 0.47, "isotope": "61Ni", "quadrupole_coupling_size_MHz": 19.2, "highest_NQR_line_MHz": 9.96}, "C1": {"Vzz_1e21_V_per_m2": 2.91, "asymmetry": 0.15}, "C2": {"Vzz_1e21_V_per_m2": -2.19, "asymmetry": 0.93}, "C3": {"Vzz_1e21_V_per_m2": -2.21, "asymmetry": 0.99}, "C4": {"Vzz_1e21_V_per_m2": 3.91, "asymmetry": 0.15}, "C5": {"Vzz_1e21_V_per_m2": 3.42, "asymmetry": 0.72}, "C6": {"Vzz_1e21_V_per_m2": 2.94, "asymmetry": 0.36}, "C7": {"Vzz_1e21_V_per_m2": 2.77, "asymmetry": 0.13}, "C8": {"Vzz_1e21_V_per_m2": 3.32, "asymmetry": 0.18}, "C9": {"Vzz_1e21_V_per_m2": 3.28, "asymmetry": 0.74}, "C10": {"Vzz_1e21_V_per_m2": 2.82, "asymmetry": 0.39}, "C11": {"Vzz_1e21_V_per_m2": 3.01, "asymmetry": 0.13}, "C12": {"Vzz_1e21_V_per_m2": 3.96, "asymmetry": 0.16}, "C13": {"Vzz_1e21_V_per_m2": 3.56, "asymmetry": 0.35}, "C14": {"Vzz_1e21_V_per_m2": 3.53, "asymmetry": 0.37}, "C15": {"Vzz_1e21_V_per_m2": 3.52, "asymmetry": 0.45}, "C16": {"Vzz_1e21_V_per_m2": 3.34, "asymmetry": 0.43}, "O1": {"Vzz_1e21_V_per_m2": -10.3, "asymmetry": 0.96, "isotope": "17O", "quadrupole_coupling_size_MHz": 6.39, "highest_NQR_line_MHz": 1.7}, "O2": {"Vzz_1e21_V_per_m2": -12.0, "asymmetry": 0.6, "isotope": "17O", "quadrupole_coupling_size_MHz": 7.45, "highest_NQR_line_MHz": 2.11}, "O3": {"Vzz_1e21_V_per_m2": -9.34, "asymmetry": 0.98, "isotope": "17O", "quadrupole_coupling_size_MHz": 5.78, "highest_NQR_line_MHz": 1.53}, "O4": {"Vzz_1e21_V_per_m2": -11.8, "asymmetry": 0.72, "isotope": "17O", "quadrupole_coupling_size_MHz": 7.33, "highest_NQR_line_MHz": 2.03}, "O5": {"Vzz_1e21_V_per_m2": -10.5, "asymmetry": 0.59, "isotope": "17O", "quadrupole_coupling_size_MHz": 6.5, "highest_NQR_line_MHz": 1.84}}}, "ground_state": {"method": "r²SCAN+rVV10", "program": "our DFT code", "energy_above_hull_meV_per_atom": 184, "magnetic_order": "antiferromagnetic", "kind_of_order_is_decided_in_this_method": false}, "notes_on_the_results": {"notes": ["By Löwdin's projections, N1's p orbital along the axis of Vzz holds 1.56 electrons, and the two across it 1.20 each on average; N2's p orbital along the axis of Vzz holds 1.55 electrons, and the two across it 1.20 each on average. These counts move charge from anions to cations, so they compare only between sites with like neighbours, and to about 0.03 electron. In our tests such counts followed large changes of a gradient, but not always those of about 10%.", "Where the asymmetry is near 1, Vzz's sign and axis say little.", "The remaining notes are on the crystal's structure and ground state.", "Its volume ends 6% smaller than in the measured structure from which it began. The calculation leaves out thermal and zero-point expansion.", "The magnetic order is undecided, since the lowest states are too close to rank with confidence.", "The gap depends on the order: in r²SCAN+rVV10 and on the same k-points, another state, with a net moment of 2.0 μB per formula unit, has a gap that is 0.08 eV narrower."]}, "run_times": {"this_property": ["Our DFT code, r²SCAN+rVV10 single point with electric field gradients (72 atoms, 64 k-points, spin-polarised): 3.1 min on 16 vCPUs (AMD EPYC).", "Our DFT code, r²SCAN+rVV10 single point (72 atoms, 64 k-points, spin-polarised): 4.5 min on 16 vCPUs (AMD EPYC).", "Together these used 2.0 vCPU-hours."]}}